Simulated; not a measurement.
{"material": "amorphous InGaZnO₄", "defect": "electrons trapped by the film itself, singly and as a closed-shell pair", "method": "These results are calculated by density functional theory, in the hybrid HSE06 unless a key names another functional. The film is modelled by 6 periodic cells, with no surface, which were chosen from 8 for a low energy and a wide gap. First the learned potential PET-MAD-S 1.6 quenched them from the melt at about 60 K/ps, with springs to keep hot anions from pairing. r²SCAN then aged each by keeping whichever of over 100 local disturbances lowered it, and r²SCAN+rVV10 relaxed it to zero stress. Plain r²SCAN then relaxed its atoms once more. Each site is one cell, with the deepest trap that was found in it at each charge. A pair can lie elsewhere than a single carrier, or switch several bonds, so U needn't be one trap's. Our plane-wave PAW DFT code relaxed each charge at fixed volume and spin, first in r²SCAN (500 eV) from distorted starts and from the neighbouring charges' structures, and then in HSE06 (450 eV) from the best of those, at the k-point (¼, ¼, ¼), with Γ too for the band edges. Spin–orbit coupling and zero-point motion are left out. Charged cells have Kumagai and Oba's correction, and vertical levels that of Gake et al., both in our own code, with the film's dielectric constants from perturbation theory in r²SCAN, at Γ in one to three of its cells.", "known_error": "In our tests, mostly on vacancies, H and main-group guests in oxides and nitrides, a site's thermodynamic level in HSE06 moved by 0.05 eV in VASP at the same structures (root mean square), by 0.2 in a cell four times as large, and by 0.2 with 60% more starts, which moved a mean of six sites by 0.1. Most hardly moved, and a few by 1 eV or more. Those starts moved HSE06's vertical levels by 0.4 eV, and formation energies in both HSE06 and r²SCAN by 0.2, apart from two sites in Si₃N₄. Where we compared them, HSE06's gaps of such cells lay from about 1.5 eV under measured ones (SiO₂ and AlN) to about 1 over (Nb₂O₅), so whether a level near an edge is in a real film's gap isn't settled.", "check_against_measurements": "In HSE06, eleven vertical levels in amorphous oxides were 0.9 eV from measured absorption, photoemission and detrapping energies (root mean square), which misses our bar of 0.6, though an absorption also has the attraction that these leave out. The error in a change was 1.2 eV, against 2.1 for predicting none. HSE06's thermodynamic levels in two silicate glasses failed against redox potentials in melts: under 80% of pairs were in order, and changes were worse than predicting none. A melt compensates each charge and these cells don't, and the errors follow the defect's charge, by about 1 eV for each unit.", "definitions": "A level is the Fermi level at which two relaxed charges are equal in energy, whatever barrier lies between them. A vertical level keeps the atoms of its first charge, and has no attraction between electron and hole. Each method's edges are its own highest filled and lowest empty levels of the same cell with nothing added. They can be tail states, and they and the film's own traps can lie on the miscoordinated atoms that a fast quench leaves. U is the level at which a charge gains an electron less that at which it loses one. A carrier counts as spread if under about half of it lies in a sphere of 15 atoms' volume. So small a cell can't hold a shallow, hydrogen-like state. A state with no unpaired electron is spin-restricted. Each method has its own state of each charge, which is the lowest that it found, except that one with a spread carrier has to be 0.7 eV lower to count. Charges that weren't tried can be lower, as the film itself can trap further carriers. A bond is any contact within 0.45 Å of the covalent radii's sum that no third atom bridges at over 80°. An atom's spin or share is that in its Voronoi cell.", "charges_tried": ["0", "−1", "−2"], "site": "4 of 6", "the_host_cells_atoms_by_number_of_bonds_in_r2scan": {"Ga": {"4": 9, "5": 5, "6": 1}, "In": {"5": 5, "6": 10}, "O": {"3": 24, "4": 36}, "Zn": {"4": 11, "5": 4}}, "structure_before_relaxing_made_from_the_r2scan_host": {"lattice_angstrom": [[10.903, -0.011, -0.027], [-0.012, 10.698, -0.102], [-0.027, -0.1, 10.955]], "positions_angstrom": {"Ga1": [5.69, 5.49, 4.15], "Ga2": [9.83, 1.01, 4.79], "Ga3": [9.52, 4.23, 11.1], "Ga4": [4.11, -0.54, 3.29], "Ga5": [3.78, 9.61, 0.17], "Ga6": [2.34, 6.7, 9.95], "Ga7": [9.78, 8.36, 5.24], "Ga8": [8.16, 7.44, -0.08], "Ga9": [10.02, 4.22, 5.88], "Ga10": [1.46, 1.82, 6.13], "Ga11": [1.55, 4.39, 7.52], "Ga12": [-0.01, 6.71, 0.47], "Ga13": [7.14, 2.9, 5.71], "Ga14": [5.01, 8.21, 5.47], "Ga15": [5.27, 1.11, 8.09], "In16": [8.59, 1.51, 8.51], "In17": [2.72, 9.09, 8.07], "In18": [6.26, 4.55, 12.26], "In19": [7.21, 10.22, 10.59], "In20": [3.75, 6.66, 1.92], "In21": [1.58, 0.93, 1.96], "In22": [7.14, 10.53, 5.3], "In23": [9.68, 1.56, 0.81], "In24": [7.26, 4.57, 8.95], "In25": [11.16, 9.44, 10.3], "In26": [0.88, 8.36, 2.6], "In27": [9.12, 5.59, 3.28], "In28": [4.13, 5.8, 7.1], "In29": [4.2, 4.17, -1.23], "In30": [3.87, 2.98, 3.33], "O31": [9.85, 7.59, 10.16], "O32": [3.21, 2.49, 10.66], "O33": [10.76, 5.06, 7.33], "O34": [8.02, 0.63, 1.49], "O35": [9.54, 3.87, 1.92], "O36": [7.96, 1.67, 4.49], "O37": [6.08, 3.6, 10.45], "O38": [9.01, 0.54, 6.68], "O39": [3.69, 0.23, 8.37], "O40": [5.23, 7.38, 3.78], "O41": [9.3, 10.7, 9.89], "O42": [10.69, 9.85, 1.39], "O43": [1.63, 2.57, 7.81], "O44": [3.7, 7.79, 6.78], "O45": [4.45, 4.93, 2.85], "O46": [3.91, 9.66, 4.97], "O47": [2.21, 10.51, 0.02], "O48": [7.72, 8.63, 1.25], "O49": [5.56, 3.63, 4.93], "O50": [2.52, 4.99, 6.0], "O51": [9.61, 8.48, 7.1], "O52": [2.04, 9.99, 3.12], "O53": [8.32, 4.37, 5.25], "O54": [5.74, 2.71, 2.07], "O55": [2.07, 6.73, 3.03], "O56": [0.3, 5.04, -0.19], "O57": [-0.04, 4.95, 4.36], "O58": [3.71, 8.11, 9.82], "O59": [3.05, 5.4, 11.16], "O60": [10.59, 1.43, 3.07], "O61": [8.25, 6.23, 7.98], "O62": [0.65, 8.06, 4.85], "O63": [8.11, 5.48, 10.88], "O64": [6.79, 0.59, 8.94], "O65": [1.24, 7.59, 8.7], "O66": [5.65, 6.68, 0.85], "O67": [0.68, 2.01, 0.3], "O68": [3.73, 1.06, 2.41], "O69": [1.96, 3.17, 2.44], "O70": [5.79, 6.15, 5.9], "O71": [6.55, 8.85, 6.33], "O72": [7.79, 3.18, 7.49], "O73": [5.41, 5.67, 8.77], "O74": [10.7, 2.55, 5.58], "O75": [2.7, 5.26, 8.66], "O76": [1.02, 10.36, 8.58], "O77": [4.71, 2.93, 8.02], "O78": [8.9, 2.84, 10.13], "O79": [7.13, 5.43, 2.98], "O80": [0.73, 0.15, 5.84], "O81": [7.06, 8.27, 9.62], "O82": [9.15, 9.87, 4.26], "O83": [2.93, 2.13, 5.09], "O84": [6.08, 10.27, 3.39], "O85": [8.66, 7.05, 4.75], "O86": [10.09, 7.01, 2.05], "O87": [5.94, 1.32, 6.31], "O88": [4.17, 8.82, 1.79], "O89": [1.47, 7.77, 0.44], "O90": [5.23, 10.69, 0.02], "Zn91": [7.69, 8.19, 7.76], "Zn92": [10.29, 6.86, 8.16], "Zn93": [1.55, 6.1, 4.72], "Zn94": [0.2, 3.35, 3.21], "Zn95": [1.78, 3.77, 0.58], "Zn96": [10.51, 10.23, 7.29], "Zn97": [5.43, 7.18, 9.97], "Zn98": [4.33, 2.7, 6.2], "Zn99": [8.96, 9.74, 2.29], "Zn100": [1.98, 9.57, 5.04], "Zn101": [7.74, 6.07, 6.13], "Zn102": [6.83, 1.35, 2.84], "Zn103": [2.18, 1.23, 9.48], "Zn104": [4.72, 1.74, 0.7], "Zn105": [6.16, 8.3, 2.34]}}, "gap_in_hse06_ev": 2.78, "gap_in_r2scan_ev": 1.63, "levels": [{"charges": "0/−1", "above_valence_edge_in_hse06_ev": null, "below_conduction_edge_in_hse06_ev": null, "notes_on_hse06": ["Here there is no value, as a carrier is spread over the cell at charge −1."]}, {"charges": "−1/−2", "above_valence_edge_in_hse06_ev": null, "below_conduction_edge_in_hse06_ev": null, "notes_on_hse06": ["Here there is no value, as a carrier is spread over the cell at charge −1 and −2."]}, {"charges": "0/−2", "above_valence_edge_in_hse06_ev": null, "below_conduction_edge_in_hse06_ev": null, "notes_on_hse06": ["Here there is no value, as a carrier is spread over the cell at charge −2."]}], "states_in_hse06": [{"charge": "0", "unpaired_electrons": 0, "lowest_of_the_charges_tried_at_fermi_levels": "throughout the gap", "unpaired_electrons_tried_in_either_method": [0], "starts": {"HSE06": 1, "r²SCAN": 1}, "largest_force_ev_per_angstrom": 0.019}, {"charge": "−1", "unpaired_electrons": 1, "carriers": "some spread over the cell", "atoms_with_most_spin": [{"atom": "In17", "spin": 0.04, "bonds": "O at 2.08, O at 2.08, O at 2.18, O at 2.19, O at 2.23 Å"}], "unpaired_electrons_tried_in_either_method": [1], "starts": {"HSE06": 6, "r²SCAN": 10}, "largest_force_ev_per_angstrom": 0.008}, {"charge": "−2", "unpaired_electrons": 0, "carriers": "some spread over the cell", "unpaired_electrons_tried_in_either_method": [0], "starts": {"HSE06": 1, "r²SCAN": 25}, "largest_force_ev_per_angstrom": 0.015}]}